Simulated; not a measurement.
{"formula": "Ba2Y(BO3)2Cl", "space_group": "P2_1/m", "property": "refractive index and optical absorption", "method": {"name": "r²SCAN by independent particles, moved to HSE06's gap, without excitons, local fields, phonons or spin–orbit coupling", "program": "dft", "known_error": "In our tests on 54 crystals with direct gaps over 1.2 eV, it missed the refractive index measured below the gap by 3% on average, while Abbe numbers were about a quarter too high, and absorption near the edge was often only half the measured."}, "notes": ["The remaining notes are on the crystal's structure and ground state.", "The gap in r²SCAN is typically 20 to 30% too narrow, by our tests."], "structure": {"cell": {"a": 6.436, "b": 5.308, "c": 11.31, "beta": 96.08}, "sites": [["Ba", "2e", 0.0923, 0.25, 0.2061], ["Ba", "2e", 0.3428, 0.25, 0.5751], ["Y", "2e", 0.3471, 0.25, 0.9131], ["B", "2e", 0.6237, 0.25, 0.2746], ["B", "2e", 0.7895, 0.25, 0.9269], ["O", "2e", 0.4758, 0.25, 0.3535], ["O", "2e", 0.9924, 0.25, 0.9059], ["O", "4f", 0.2913, 0.5278, 0.7624], ["O", "4f", 0.3247, 0.5303, 0.0656], ["Cl", "2e", 0.8509, 0.25, 0.5862]], "relaxed_in": "r²SCAN", "starting_structure": "a calculated one from the Materials Project"}, "values": {"refractive_index_at_long_wavelengths": 1.74, "electronic_permittivity": 3.04, "refractive_index_at_589_nm": 1.76, "refractive_index_at_589_nm_by_polarisation": {"at 37° from c": 1.72, "along b": 1.78, "at 30° from a": 1.79}, "birefringence_at_long_wavelengths": 0.065, "birefringence_at_589_nm": 0.068, "abbe_number": 55, "onset_of_direct_absorption_at_1_per_μm_eV": 6.38, "onset_above_band_gap_eV": 0.57, "onset_of_direct_absorption_at_10_per_μm_eV": 7.33, "direct_absorption_at_589_nm_per_μm": 0, "efficiency_of_an_ideal_solar_cell_0.5_μm_thick_by_direct_absorption_percent": 0.0}, "ground_state": {"method": "r²SCAN", "program": "dft", "energy_above_hull_meV_per_atom": 0, "magnetic_order": "none"}, "notes_on_the_results": {"notes": ["Every transition is moved up by 1.05 eV, which makes the least direct gap 5.91 eV, as in HSE06. The band gap in HSE06 is 5.81 eV, and without phonons nothing is absorbed between the two.", "The transition across r²SCAN's least direct gap, at Γ, is weak: its Kane energy 2|p|²/m is 0.11 eV, as a mean over polarisations. That is summed over the 2 transitions within about 0.03 eV of the lowest. The first transition at that point whose mean Kane energy is 1 eV or more lies 0.84 eV higher.", "Direct absorption that is under 1 per μm, but can still matter in a thick piece, begins at the least direct gap of 5.91 eV.", "Some polarisation reaches 1 per μm at 6.04 eV, and at 6.91 eV all of them do, a spread of 0.87 eV. The first polarisation lies along b and the last at 47° from a, 90° apart.", "Up to 13 eV, the mean ε₂, smoothed, has a peak of 4.7 at 9.6 eV.", "The onsets share the error of HSE06's gap. In our tests on crystals other than halides to which it gave 4 to 6 eV, HSE06 missed 14 measured band gaps by 0.4 eV on average, nearly always too narrow, and 28 edges of absorption by as much, either way."]}, "run_times": {"this_property": ["HSE06 single point with band energies (24 atoms, 18 k-points, bands at 6 k-points): 27 s on 16 vCPUs (AMD EPYC).", "r²SCAN single point with independent-particle optics, 2 runs (24 atoms, 48 k-points): 44 s (1 k-point for the optics, 79 empty bands) and 16 min (109 empty bands) on 4 vCPUs (AMD EPYC).", "Together these used 75 vCPU-minutes."]}}